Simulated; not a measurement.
{"formula": "ZnIn2Te4", "space_group": "I-4", "property": "orbital make-up of the electronic states", "method": {"name": "r²SCAN+rVV10, with Löwdin's projections of the states", "program": "our DFT code", "known_error": "In our tests on 61 crystals, our DFT code and VASP agreed within 0.05 eV on a centre and 1 point on a share nine times in ten, but another choice of orbitals often changes a share by 10 to 60% of itself, and typically moves a centre by 0.1 eV, or by 0.3 for an early metal's d and 0.7 for a metal's p."}, "notes": ["Our DFT code projects the states on free atoms' orbitals, made orthogonal by Löwdin's method, and our own script averages over energy, so counts and shares are approximate.", "A shell's centre is the mean energy of the middle 80% of its filled states, over all its element's atoms, and its marks are the means around their 10% and 90% points. Its count includes its share of the bonds, so a formally empty shell has one too.", "In our tests against measurement (in arXiv:1505.05245 and arXiv:2007.11150), r²SCAN put the d states of Zn and Cd 1.6 to 3.2 eV too high.", "Energies are from the valence-band top, and states are counted down to −17 eV. A shell may have gaps between its marks, so its centre is a mean and needn't be a level. Weight in a distant band can pull a mark far out, and the centre too.", "The shares of the highest filled and the lowest empty state are means over any states that are degenerate with them. Those within 0.3 eV can differ, since a flatter band nearby can outweigh that state.", "The rest of the states lies in shells that aren't named, such as most elements' outer s, or in no orbital, as between the atoms. Most metals' empty p shells aren't projected on, so their neighbours' counts and shares take in part of that weight.", "These states are calculated without spin–orbit coupling, which would split In 5p and Te 5p.", "The remaining notes are on the crystal's structure and ground state.", "The gap in r²SCAN+rVV10 is typically 20 to 30% too narrow, by our tests.", "With spin–orbit coupling a gap in r²SCAN+rVV10 is usually too narrow, so it needn't be nearer the real one than the gap without."], "structure": {"cell": {"a": 6.155, "c": 12.347}, "sites": [["Zn", "2a", 0, 0, 0], ["In", "2b", 0, 0, 0.5], ["In", "2c", 0, 0.5, 0.25], ["Te", "8g", 0.2133, 0.2648, 0.8677]], "relaxed_in": "r²SCAN+rVV10", "starting_structure": "a calculated one from the Materials Project"}, "values": {"filled_shells": {"Zn 3d": {"electrons_per_atom": 10.0, "centre_eV": -6.85, "lower_mark_eV": -6.9, "upper_mark_eV": -6.8}, "In 5s": {"electrons_per_atom": 1.1, "centre_eV": -5.97, "lower_mark_eV": -11.3, "upper_mark_eV": -3.6}, "In 5p": {"electrons_per_atom": 1.8, "centre_eV": null, "lower_mark_eV": null, "upper_mark_eV": -1.3}, "Te 5s": {"electrons_per_atom": 1.8, "centre_eV": -10.84, "lower_mark_eV": -11.6, "upper_mark_eV": -7.0}, "Te 5p": {"electrons_per_atom": 4.5, "centre_eV": -2.24, "lower_mark_eV": -5.0, "upper_mark_eV": -0.6}}, "shares_within_0.3_eV_of_the_valence_band_top_percent": {"Te 5p": 91, "In 5p": 3, "Te 5s": 2, "Zn 3d": 1, "the rest": 3}, "shares_within_0.3_eV_of_the_conduction_band_bottom_percent": {"Te 5p": 40, "In 5s": 34, "Te 5s": 6, "In 5p": 5, "the rest": 14}, "shares_of_the_highest_filled_state_percent": {"Te 5p": 94, "In 5p": 2, "Te 5s": 1, "Zn 3d": 1, "the rest": 2}, "shares_of_the_lowest_empty_state_percent": {"In 5s": 34, "Te 5p": 31, "Te 5s": 16, "the rest": 18}}, "ground_state": {"method": "r²SCAN+rVV10", "program": "our DFT code", "energy_above_hull_meV_per_atom": 0, "magnetic_order": "none"}, "notes_on_the_results": {"notes": ["Part of In 5p lies far down, among the s bands, which pull its lower mark down to −11.0 eV, and can pull its centre too, which comes out at −4.41 eV, so neither is given as a value."]}, "run_times": {"this_property": ["Our DFT code, r²SCAN+rVV10 single point with density of states (7 atoms, 5×5×5 k-mesh, 10×10×10 k-mesh for the density of states): 41 s on 16 vCPUs (Intel Xeon)."]}}